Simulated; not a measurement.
{"formula": "C16H10ClN3O2Zn", "space_group": "P2_1/m", "property": "phonon spectrum", "method": {"name": "harmonic phonons by finite displacements in r²SCAN+rVV10", "program": "The DFT code for the forces and phonopy 4.13 for the interpolation, with our own scripts for the force constants and sums", "known_error": "In our tests of r²SCAN on insulators without moments, the highest optical frequency at Γ, without any longitudinal shift, was typically 1.3% from the measured one (91 crystals) and the entropy at 298 K 1.2% (62), with nine in ten within about 6 and 4%, but one soft polar mode was 30% too low."}, "notes": ["The force constants are from frozen waves at 8 distinct wavevectors, on a superlattice that is at least 12 Å across.", "The LO–TO splitting is from Born charges and ε∞ found by perturbation theory with r²SCAN.", "The sums over the modes are given whether or not the crystal survives to each temperature, and leave out anharmonicity and thermal expansion.", "An instability between the calculated wavevectors could be missed, as could a weak one to a uniform strain.", "The Debye temperature is that of a Debye spectrum with the same mean frequency, and can lie far from the usual one, which rests on the sound waves.", "The dispersion's lines are in the reciprocal axes of the conventional cell, and run from Γ up to the wave that doubles the primitive cell. A point with * is interpolated, which is least sure for the lowest branches, and can make a real mode imaginary. At ζ = 0 the longitudinal modes have their shift for that direction. Only the lowest and the highest modes are listed, and … stands for the rest.", "Wavevectors q are in the reciprocal axes of the conventional cell.", "The remaining notes are on the crystal's structure and ground state.", "The gap in r²SCAN+rVV10 is typically 20 to 30% too narrow, by our tests."], "caution": "Some of these results are doubtful; see the notes after them.", "values": {"has_imaginary_modes": null, "highest_frequency_cm-1": 3240, "optical_frequencies_at_gamma_cm-1": [34, 41, 53, 57, 65, 77, 81, 91, 95, 96, 102, 102, 106, 108, 114, 118, 118, 124, 128, 130, 143, 146, 151, 159, 159, 161, 167, 169, 178, 194, 201, 211, 214, 217, 218, 219, 222, 254, 260, 263, 265, 300, 301, 316, 322, 332, 337, 368, 390, 398, 401, 404, 405, 445, 448, 454, 460, 477, 481, 489, 501, 557, 558, 599, 605, 656, 657, 659, 660, 669, 670, 677, 677, 699, 702, 702, 704, 713, 716, 761, 762, 776, 781, 787, 789, 831, 834, 840, 845, 868, 869, 924, 926, 926, 928, 928, 933, 959, 960, 966, 967, 967, 967, 983, 983, 1004, 1005, 1029, 1030, 1033, 1033, 1049, 1050, 1057, 1058, 1073, 1073, 1074, 1075, 1097, 1101, 1118, 1119, 1133, 1134, 1142, 1142, 1158, 1161, 1190, 1191, 1219, 1221, 1262, 1263, 1309, 1316, 1323, 1326, 1341, 1341, 1346, 1348, 1361, 1362, 1362, 1362, 1406, 1408, 1420, 1422, 1436, 1436, 1447, 1450, 1480, 1480, 1517, 1518, 1518, 1519, 1567, 1575, 1595, 1605, 1608, 1609, 1616, 1621, 1622, 1622, 1632, 1634, 1636, 1638, 3181, 3182, 3183, 3184, 3187, 3187, 3187, 3187, 3192, 3193, 3195, 3195, 3212, 3212, 3237, 3237, 3238, 3239, 3240, 3240], "frequencies_at_zone_boundary_cm-1": {"q = (0, 1/2, 0)": [14, 14, 50, 50, 58, 58, 63, 63, 82, 82, 90, 90, 100, 100, 109, 109, 114, 114, 120, 120, 139, 139, 140, 140, 146, 146, 158, 158, 162, 162, 173, 173, 193, 193, 201, 201, 217, 217, 230, 230, 246, 246, 274, 274, 300, 300, 308, 308, 339, 339, 377, 377, 401, 401, 404, 404, 451, 451, 456, 456, 477, 477, 498, 498, 556, 556, 603, 603, 656, 656, 660, 660, 673, 673, 679, 679, 697, 697, 701, 701, 716, 716, 761, 761, 776, 776, 787, 787, 833, 833, 841, 841, 871, 871, 924, 924, 928, 928, 930, 930, 960, 960, 966, 966, 968, 968, 982, 982, 1005, 1005, 1030, 1030, 1033, 1033, 1050, 1050, 1057, 1057, 1070, 1070, 1085, 1085, 1093, 1093, 1123, 1123, 1125, 1125, 1143, 1143, 1158, 1158, 1200, 1200, 1212, 1212, 1265, 1265, 1313, 1313, 1325, 1325, 1341, 1341, 1345, 1345, 1360, 1360, 1370, 1370, 1394, 1394, 1424, 1424, 1447, 1447, 1450, 1450, 1474, 1474, 1513, 1513, 1523, 1523, 1578, 1578, 1601, 1601, 1607, 1607, 1620, 1620, 1623, 1623, 1634, 1634, 1637, 1637, 3182, 3182, 3183, 3183, 3187, 3187, 3187, 3187, 3193, 3193, 3195, 3195, 3212, 3212, 3237, 3237, 3239, 3239, 3240, 3240], "q = (1/2, 0, 1/2)": [21, 40, 40, 44, 49, 66, 67, 68, 72, 73, 81, 86, 91, 91, 95, 100, 100, 104, 113, 117, 120, 124, 126, 131, 132, 146, 150, 158, 163, 165, 180, 184, 194, 198, 212, 215, 217, 217, 220, 224, 257, 264, 264, 265, 301, 302, 316, 324, 332, 338, 369, 390, 408, 412, 413, 417, 448, 450, 454, 462, 475, 478, 490, 501, 555, 559, 599, 606, 656, 657, 658, 658, 669, 669, 675, 678, 697, 701, 706, 708, 713, 718, 760, 762, 779, 781, 792, 792, 830, 831, 841, 842, 867, 869, 924, 927, 927, 929, 929, 933, 950, 950, 956, 957, 969, 969, 985, 986, 1004, 1005, 1031, 1032, 1035, 1036, 1050, 1051, 1059, 1059, 1073, 1074, 1074, 1074, 1098, 1098, 1116, 1118, 1133, 1134, 1141, 1142, 1160, 1161, 1190, 1193, 1222, 1229, 1263, 1263, 1312, 1312, 1324, 1327, 1341, 1342, 1349, 1349, 1359, 1362, 1363, 1363, 1405, 1406, 1422, 1423, 1436, 1436, 1450, 1455, 1480, 1481, 1516, 1516, 1516, 1518, 1566, 1567, 1594, 1604, 1608, 1608, 1616, 1621, 1622, 1623, 1633, 1634, 1638, 1638, 3181, 3182, 3183, 3184, 3187, 3187, 3187, 3187, 3192, 3193, 3195, 3195, 3212, 3212, 3236, 3237, 3238, 3239, 3240, 3240], "q = (0, 0, 1/2)": [22, 43, 51, 52, 55, 55, 60, 64, 66, 80, 81, 85, 95, 97, 104, 106, 108, 109, 113, 116, 121, 130, 135, 140, 147, 152, 152, 157, 164, 168, 171, 178, 196, 199, 212, 214, 220, 220, 223, 224, 255, 261, 263, 265, 303, 306, 316, 322, 332, 337, 370, 392, 397, 401, 402, 409, 446, 447, 454, 460, 478, 480, 489, 501, 557, 558, 599, 605, 656, 657, 659, 660, 668, 670, 676, 678, 698, 702, 703, 704, 716, 717, 761, 762, 776, 780, 789, 791, 831, 833, 841, 844, 868, 868, 924, 926, 926, 928, 929, 933, 959, 960, 966, 966, 967, 968, 983, 983, 1004, 1005, 1029, 1030, 1033, 1034, 1049, 1050, 1057, 1058, 1073, 1074, 1074, 1075, 1099, 1099, 1117, 1120, 1132, 1135, 1142, 1142, 1160, 1160, 1190, 1191, 1218, 1223, 1262, 1263, 1312, 1313, 1323, 1326, 1340, 1342, 1346, 1348, 1361, 1362, 1362, 1363, 1407, 1407, 1420, 1422, 1436, 1436, 1448, 1454, 1480, 1481, 1517, 1518, 1518, 1519, 1567, 1573, 1596, 1604, 1608, 1609, 1615, 1621, 1622, 1623, 1633, 1633, 1636, 1638, 3181, 3182, 3183, 3184, 3187, 3187, 3187, 3187, 3192, 3193, 3195, 3195, 3212, 3212, 3237, 3237, 3238, 3238, 3240, 3240], "q = (1/2, 0, 0)": [33, 35, 44, 48, 54, 63, 64, 66, 72, 78, 83, 83, 89, 90, 91, 95, 101, 101, 106, 116, 121, 123, 132, 135, 135, 145, 152, 161, 163, 164, 182, 186, 195, 198, 214, 215, 215, 216, 218, 221, 259, 263, 263, 266, 302, 302, 317, 323, 332, 338, 370, 392, 410, 411, 413, 416, 448, 449, 454, 462, 476, 478, 490, 500, 555, 559, 599, 606, 656, 657, 657, 660, 668, 670, 676, 677, 697, 701, 706, 708, 714, 716, 760, 762, 778, 781, 791, 792, 829, 831, 840, 842, 867, 869, 924, 927, 927, 929, 929, 932, 950, 950, 956, 956, 968, 969, 985, 986, 1004, 1005, 1031, 1032, 1035, 1036, 1050, 1051, 1059, 1059, 1072, 1074, 1074, 1074, 1097, 1099, 1115, 1118, 1133, 1135, 1141, 1142, 1158, 1162, 1190, 1193, 1222, 1229, 1263, 1263, 1309, 1315, 1323, 1328, 1341, 1341, 1348, 1349, 1360, 1362, 1363, 1363, 1405, 1406, 1421, 1424, 1436, 1436, 1449, 1456, 1479, 1481, 1515, 1517, 1517, 1518, 1565, 1567, 1594, 1605, 1608, 1609, 1616, 1621, 1622, 1622, 1632, 1635, 1636, 1640, 3181, 3182, 3183, 3184, 3187, 3187, 3187, 3187, 3192, 3193, 3195, 3195, 3212, 3212, 3236, 3237, 3238, 3239, 3240, 3240], "q = (1/2, 1/2, 1/2)": [35, 35, 52, 52, 59, 59, 68, 68, 72, 72, 89, 89, 91, 91, 102, 102, 111, 111, 114, 114, 126, 126, 132, 132, 148, 148, 152, 152, 158, 158, 184, 184, 191, 191, 201, 201, 216, 216, 228, 228, 252, 252, 275, 275, 301, 301, 308, 308, 340, 340, 377, 377, 409, 409, 416, 416, 452, 452, 457, 457, 475, 475, 498, 498, 555, 555, 603, 603, 656, 656, 658, 658, 672, 672, 678, 678, 695, 695, 703, 703, 719, 719, 761, 761, 778, 778, 791, 791, 832, 832, 840, 840, 871, 871, 925, 925, 929, 929, 930, 930, 950, 950, 957, 957, 969, 969, 985, 985, 1004, 1004, 1032, 1032, 1035, 1035, 1052, 1052, 1057, 1057, 1070, 1070, 1084, 1084, 1092, 1092, 1122, 1122, 1124, 1124, 1143, 1143, 1158, 1158, 1201, 1201, 1218, 1218, 1266, 1266, 1314, 1314, 1325, 1325, 1342, 1342, 1347, 1347, 1358, 1358, 1370, 1370, 1393, 1393, 1425, 1425, 1447, 1447, 1453, 1453, 1475, 1475, 1511, 1511, 1522, 1522, 1567, 1567, 1600, 1600, 1607, 1607, 1619, 1619, 1623, 1623, 1634, 1634, 1637, 1637, 3182, 3182, 3183, 3183, 3187, 3187, 3187, 3187, 3193, 3193, 3195, 3195, 3212, 3212, 3236, 3236, 3239, 3239, 3240, 3240], "q = (1/2, 1/2, 0)": [39, 39, 62, 62, 64, 64, 69, 69, 71, 71, 78, 78, 90, 90, 97, 97, 113, 113, 115, 115, 125, 125, 132, 132, 149, 149, 152, 152, 160, 160, 186, 186, 190, 190, 202, 202, 214, 214, 226, 226, 252, 252, 275, 275, 301, 301, 309, 309, 340, 340, 378, 378, 410, 410, 415, 415, 452, 452, 457, 457, 475, 475, 498, 498, 555, 555, 603, 603, 656, 656, 659, 659, 672, 672, 678, 678, 696, 696, 703, 703, 719, 719, 761, 761, 778, 778, 790, 790, 831, 831, 840, 840, 871, 871, 925, 925, 929, 929, 930, 930, 950, 950, 956, 956, 969, 969, 985, 985, 1004, 1004, 1032, 1032, 1034, 1034, 1052, 1052, 1057, 1057, 1069, 1069, 1084, 1084, 1092, 1092, 1121, 1121, 1124, 1124, 1143, 1143, 1158, 1158, 1201, 1201, 1218, 1218, 1266, 1266, 1313, 1313, 1325, 1325, 1342, 1342, 1346, 1346, 1359, 1359, 1370, 1370, 1393, 1393, 1425, 1425, 1447, 1447, 1452, 1452, 1475, 1475, 1511, 1511, 1522, 1522, 1567, 1567, 1600, 1600, 1607, 1607, 1619, 1619, 1623, 1623, 1633, 1633, 1638, 1638, 3182, 3182, 3183, 3183, 3187, 3187, 3187, 3187, 3193, 3193, 3195, 3195, 3212, 3212, 3236, 3236, 3239, 3239, 3240, 3240], "q = (0, 1/2, 1/2)": [49, 49, 55, 55, 62, 62, 67, 67, 76, 76, 84, 84, 100, 100, 102, 102, 113, 113, 116, 116, 133, 133, 146, 146, 148, 148, 158, 158, 161, 161, 170, 170, 190, 190, 202, 202, 220, 220, 231, 231, 246, 246, 275, 275, 304, 304, 308, 308, 339, 339, 378, 378, 399, 399, 406, 406, 452, 452, 455, 455, 477, 477, 498, 498, 556, 556, 603, 603, 656, 656, 660, 660, 672, 672, 679, 679, 698, 698, 702, 702, 717, 717, 761, 761, 776, 776, 789, 789, 834, 834, 841, 841, 871, 871, 925, 925, 929, 929, 930, 930, 961, 961, 966, 966, 968, 968, 982, 982, 1005, 1005, 1030, 1030, 1033, 1033, 1050, 1050, 1056, 1056, 1070, 1070, 1085, 1085, 1093, 1093, 1122, 1122, 1125, 1125, 1143, 1143, 1158, 1158, 1200, 1200, 1212, 1212, 1265, 1265, 1314, 1314, 1324, 1324, 1341, 1341, 1345, 1345, 1360, 1360, 1370, 1370, 1394, 1394, 1424, 1424, 1448, 1448, 1450, 1450, 1474, 1474, 1512, 1512, 1523, 1523, 1572, 1572, 1601, 1601, 1605, 1605, 1620, 1620, 1623, 1623, 1633, 1633, 1636, 1636, 3182, 3182, 3183, 3183, 3187, 3187, 3187, 3187, 3193, 3193, 3195, 3195, 3212, 3212, 3237, 3237, 3239, 3239, 3240, 3240]}, "dispersion_cm-1": {"(ζ, 0, 0)": {"ζ = 0": [0, 0, 0, 34, 41, 53, 57, 65, 77, 81, 91, 95, 96, 102, 102, 107, 108, "…", 3237, 3238, 3239, 3240, 3240], "ζ = 1/4*": [28, 34, 38, 47, 49, 52, 57, 65, 76, 82, 87, 91, 93, 96, 96, "…", 3237, 3238, 3239, 3240, 3240], "ζ = 1/2": [33, 35, 44, 48, 54, 63, 65, 66, 72, 78, 83, 83, 89, 90, 91, "…", 3237, 3238, 3239, 3240, 3240]}, "(0, ζ, 0)": {"ζ = 0": [0, 0, 0, 34, 43, 53, 61, 65, 77, 85, 91, 95, 96, 102, 103, 106, 108, "…", 3237, 3239, 3239, 3240, 3240], "ζ = 1/4*": [6, 23, 23, 49, 53, 57, 64, 65, 83, 87, 88, 91, 95, 101, 102, "…", 3237, 3237, 3239, 3239, 3240, 3240], "ζ = 1/2": [14, 14, 50, 50, 59, 59, 63, 63, 82, 82, 90, 90, 100, 100, 109, 109, 114, 114, 120, 120, 139, 139, 140, 140, 146, 146, 158, 158, 162, 162, "…", 3195, 3195, 3212, 3212, 3237, 3237, 3239, 3239, 3240, 3240]}, "(0, 0, ζ)": {"ζ = 0": [0, 0, 0, 34, 41, 53, 57, 65, 77, 81, 91, 95, 96, 102, 102, 106, 108, "…", 3237, 3238, 3239, 3240, 3240], "ζ = 1/4*": [14, 28, 34, 47, 47, 53, 57, 62, 72, 84, 87, 91, 95, 103, 103, "…", 3237, 3238, 3239, 3240, 3240], "ζ = 1/2": [22, 43, 51, 52, 55, 55, 60, 64, 66, 80, 81, 85, 95, 97, 104, "…", 3237, 3238, 3238, 3240, 3240]}}, "density_of_states": {"bin_width_cm-1": 200, "percent_of_modes": [17, 9, 7, 11, 10, 13, 9, 8, 6, 0, 0, 0, 0, 0, 0, 6, 4]}, "mean_frequency_cm-1": 1039, "mean_frequency_by_element_cm-1": {"Zn": 164, "C": 882, "O": 473, "N": 730, "H": 1672, "Cl": 150}, "debye_temperature_of_the_mean_frequency_K": 1993, "widest_gap_cm-1": 1541, "branch_groups": [{"branches": 40, "range_cm-1": [0, 231], "kinetic_energy_percent": {"C": 46, "O": 14, "Zn": 13, "Cl": 11}}, {"branches": 4, "range_cm-1": [245, 275], "kinetic_energy_percent": {"C": 58, "N": 25, "H": 12}}, {"branches": 4, "range_cm-1": [300, 324], "kinetic_energy_percent": {"Cl": 36, "C": 31, "Zn": 15, "N": 11}}, {"branches": 2, "range_cm-1": [332, 341], "kinetic_energy_percent": {"C": 61, "O": 26}}, {"branches": 6, "range_cm-1": [368, 417], "kinetic_energy_percent": {"C": 59, "H": 19, "O": 11, "N": 10}}, {"branches": 4, "range_cm-1": [445, 462], "kinetic_energy_percent": {"C": 54, "N": 26, "O": 10}}, {"branches": 2, "range_cm-1": [475, 481], "kinetic_energy_percent": {"C": 61, "N": 25}}, {"branches": 2, "range_cm-1": [489, 501], "kinetic_energy_percent": {"C": 57, "O": 26, "N": 12}}, {"branches": 2, "range_cm-1": [554, 559], "kinetic_energy_percent": {"C": 76, "N": 11}}, {"branches": 2, "range_cm-1": [599, 606], "kinetic_energy_percent": {"C": 58, "O": 20, "H": 11, "N": 11}}, {"branches": 4, "range_cm-1": [656, 660], "kinetic_energy_percent": {"C": 67, "N": 26}}, {"branches": 4, "range_cm-1": [668, 679], "kinetic_energy_percent": {"C": 83}}, {"branches": 6, "range_cm-1": [695, 719], "kinetic_energy_percent": {"C": 52, "H": 33, "N": 12}}, {"branches": 2, "range_cm-1": [760, 762], "kinetic_energy_percent": {"C": 56, "H": 24, "N": 20}}, {"branches": 4, "range_cm-1": [776, 793], "kinetic_energy_percent": {"C": 64, "O": 20, "H": 11}}, {"branches": 4, "range_cm-1": [829, 846], "kinetic_energy_percent": {"H": 56, "C": 40}}, {"branches": 2, "range_cm-1": [867, 871], "kinetic_energy_percent": {"C": 69, "N": 25}}, {"branches": 6, "range_cm-1": [924, 933], "kinetic_energy_percent": {"C": 43, "H": 40, "O": 12}}, {"branches": 6, "range_cm-1": [950, 969], "kinetic_energy_percent": {"H": 69, "C": 31}}, {"branches": 2, "range_cm-1": [982, 986], "kinetic_energy_percent": {"H": 69, "C": 31}}, {"branches": 2, "range_cm-1": [1004, 1005], "kinetic_energy_percent": {"C": 58, "N": 34}}, {"branches": 4, "range_cm-1": [1029, 1036], "kinetic_energy_percent": {"H": 71, "C": 28}}, {"branches": 4, "range_cm-1": [1049, 1059], "kinetic_energy_percent": {"C": 81, "H": 15}}, {"branches": 4, "range_cm-1": [1069, 1085], "kinetic_energy_percent": {"C": 48, "H": 28, "N": 23}}, {"branches": 2, "range_cm-1": [1092, 1101], "kinetic_energy_percent": {"H": 49, "C": 46}}, {"branches": 6, "range_cm-1": [1115, 1143], "kinetic_energy_percent": {"H": 59, "C": 33}}, {"branches": 2, "range_cm-1": [1158, 1162], "kinetic_energy_percent": {"H": 57, "C": 34}}, {"branches": 2, "range_cm-1": [1190, 1201], "kinetic_energy_percent": {"H": 68, "C": 27}}, {"branches": 2, "range_cm-1": [1212, 1229], "kinetic_energy_percent": {"H": 64, "C": 31}}, {"branches": 2, "range_cm-1": [1262, 1266], "kinetic_energy_percent": {"H": 52, "C": 46}}, {"branches": 2, "range_cm-1": [1309, 1316], "kinetic_energy_percent": {"C": 63, "N": 33}}, {"branches": 2, "range_cm-1": [1323, 1328], "kinetic_energy_percent": {"C": 67, "N": 28}}, {"branches": 4, "range_cm-1": [1340, 1349], "kinetic_energy_percent": {"C": 62, "H": 22, "N": 14}}, {"branches": 4, "range_cm-1": [1358, 1370], "kinetic_energy_percent": {"H": 51, "C": 42}}, {"branches": 2, "range_cm-1": [1393, 1409], "kinetic_energy_percent": {"C": 46, "H": 44}}, {"branches": 2, "range_cm-1": [1420, 1426], "kinetic_energy_percent": {"C": 67, "H": 27}}, {"branches": 4, "range_cm-1": [1436, 1460], "kinetic_energy_percent": {"C": 61, "H": 18, "O": 13}}, {"branches": 2, "range_cm-1": [1474, 1483], "kinetic_energy_percent": {"C": 69, "H": 20}}, {"branches": 4, "range_cm-1": [1511, 1523], "kinetic_energy_percent": {"C": 60, "H": 36}}, {"branches": 2, "range_cm-1": [1565, 1578], "kinetic_energy_percent": {"C": 73, "O": 13, "N": 11}}, {"branches": 4, "range_cm-1": [1594, 1609], "kinetic_energy_percent": {"C": 79, "H": 10}}, {"branches": 4, "range_cm-1": [1615, 1623], "kinetic_energy_percent": {"C": 83}}, {"branches": 4, "range_cm-1": [1632, 1640], "kinetic_energy_percent": {"C": 83, "H": 12}}, {"branches": 12, "range_cm-1": [3181, 3195], "kinetic_energy_percent": {"H": 92}}, {"branches": 2, "range_cm-1": [3212, 3212], "kinetic_energy_percent": {"H": 91}}, {"branches": 6, "range_cm-1": [3236, 3240], "kinetic_energy_percent": {"H": 92}}], "zero_point_energy_meV_per_atom": 193.2, "vibrational_free_energy_meV_per_atom": {"50 K": 193, "100 K": 192, "200 K": 186, "298 K": 177, "600 K": 129, "1000 K": 27}, "vibrational_entropy_J_per_K_mol_atoms": {"50 K": 1.3, "100 K": 3.5, "200 K": 7.4, "298 K": 10.7, "600 K": 19.7, "1000 K": 29.0}, "isochoric_heat_capacity_J_per_K_mol_atoms": {"50 K": 2.2, "100 K": 4.3, "200 K": 7.2, "298 K": 9.8, "600 K": 16.1, "1000 K": 20.0}, "isochoric_specific_heat_at_298_K_J_per_g_K": 0.858, "mean_on_site_force_constant_N_per_m": {"Zn": 134, "C": 803, "O": 414, "N": 625, "H": 233, "Cl": 65}, "rms_displacement_along_one_axis_at_298_K_Å": null, "rms_displacement_along_one_axis_at_0_K_Å": null, "rms_displacement_by_axis_at_298_K_Å": null}, "structure": {"cell": {"a": 6.27, "b": 13.008, "c": 8.235, "beta": 102.86}, "sites": [["Zn", "2e", 0.2099, 0.25, 0.2537], ["C", "2e", 0.4534, 0.25, 0.0459], ["C", "2e", 0.6283, 0.25, 0.9487], ["C", "4f", 0.0173, 0.567, 0.2294], ["C", "4f", 0.1099, 0.029, 0.2172], ["C", "4f", 0.1167, 0.6612, 0.1786], ["C", "4f", 0.1491, 0.6106, 0.6701], ["C", "4f", 0.1708, 0.0717, 0.7062], ["C", "4f", 0.2535, 0.5183, 0.6557], ["C", "4f", 0.2865, 0.6579, 0.0939], ["O", "4f", 0.384, 0.1657, 0.0888], ["N", "2e", 0.9656, 0.25, 0.7812], ["N", "4f", 0.029, 0.1167, 0.2655], ["H", "4f", 0.2118, 0.6806, 0.6279], ["H", "4f", 0.2469, 0.1451, 0.6937], ["H", "4f", 0.2543, 0.0383, 0.1678], ["H", "4f", 0.3513, 0.5865, 0.0576], ["H", "4f", 0.398, 0.5186, 0.6041], ["Cl", "2e", 0.4614, 0.25, 0.4959]], "relaxed_in": "r²SCAN+rVV10", "starting_structure": "a measured one from the Crystallography Open Database"}, "ground_state": {"method": "r²SCAN+rVV10", "program": "dft", "energy_above_hull_meV_per_atom": 216, "magnetic_order": "none"}, "notes_on_the_results": {"notes": ["The mode of 14 cm⁻¹ at q = (0, 1/2, 0) is within the calculation's noise of zero, and so might be imaginary.", "The optical frequencies at Γ are without the shift of the longitudinal modes, which takes none above the highest.", "The zone's boundary is listed only where a wave doubles the cell. The softest mode there has 46% of its kinetic energy on C, 20% on Zn, 11% on Cl and 10% on N.", "A mode at Γ or on the zone's boundary is too soft, beside the calculation's noise, to be sure of its frequency or that it's real, so the displacements are unsettled and may be far off, and the sums at 50 to 200 K are less sure than the rest.", "The remaining notes are on the crystal's structure and ground state.", "Its volume ends 5% smaller than in the measured structure from which it began. The calculation leaves out thermal and zero-point expansion."]}, "run_times": {"this_property": ["r²SCAN+rVV10 single point, 466 runs: from 22 s (66 atoms, 32 k-points) to 1.7 min (132 atoms, 16 k-points) on 16 vCPUs (Intel Xeon), summing to 6.8 h.", "r²SCAN DFPT permittivity and Born charges with their ground state (66 atoms, 24 k-points, further k-points of its own for the field's response): 54 s on 16 vCPUs (Intel Xeon).", "phonopy, phonon spectrum and thermal properties from given force constants (66 atoms): 24 s on 4 vCPUs (AMD EPYC).", "phonopy, phonon density of states from given force constants (66 atoms): 7 s on 4 vCPUs (AMD EPYC).", "phonopy, phonon dispersion from given force constants (66 atoms): 3 s on 4 vCPUs (AMD EPYC).", "Together these used 109 vCPU-hours."]}}